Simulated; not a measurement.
{"formula": "Ca11Si4O18S", "space_group": "I4/mmm", "property": "phonon spectrum", "method": {"name": "harmonic phonons by finite displacements in r²SCAN", "program": "Our DFT code for the forces and phonopy 4.13 for the interpolation, with our own scripts for the force constants and sums", "known_error": "In our tests of r²SCAN, 11 of 136 crystals with a measured structure had an imaginary mode, and in 7 crystals whose lowest mode was at 20i to 73i cm⁻¹, VASP's lay within 9 cm⁻¹ of it."}, "notes": ["The force constants are from frozen waves at 4 distinct wavevectors, on a superlattice that is at least 17 Å across.", "The LO–TO splitting is from Born charges and ε∞ found by perturbation theory in our DFT code with r²SCAN.", "The optical frequencies at Γ are without the shift of the longitudinal modes.", "The zone's boundary is listed only where a wave doubles the cell.", "The dispersion's lines are in the reciprocal axes of the conventional cell, and run from Γ up to the wave that doubles the primitive cell. A point with * is interpolated, which is least sure for the lowest branches, and can make a real mode imaginary. At ζ = 0 the longitudinal modes have their shift for that direction. Only the lowest and the highest modes are listed, and … stands for the rest.", "A negative frequency is an imaginary one.", "Wavevectors q are in the reciprocal axes of the conventional cell.", "The remaining notes are on the crystal's structure and ground state.", "A measured crystal that otherwise matches it is reported with a distortion to a lower symmetry, which the calculated one lacks.", "The gap in r²SCAN is typically 20 to 30% too narrow, by our tests."], "caution": "Some of these results are doubtful; see the notes after them.", "values": {"has_imaginary_modes": true, "most_imaginary_frequency_cm-1": -62, "most_imaginary_at": "Γ", "highest_frequency_cm-1": 1002, "optical_frequencies_at_gamma_cm-1": [-62, -62, 48, 48, 49, 61, 81, 88, 88, 116, 116, 128, 143, 149, 157, 167, 167, 169, 169, 171, 178, 184, 184, 190, 195, 196, 196, 197, 197, 204, 204, 220, 226, 226, 229, 229, 234, 254, 259, 259, 259, 260, 260, 260, 269, 275, 275, 281, 281, 291, 293, 314, 314, 315, 316, 322, 322, 341, 341, 353, 366, 373, 384, 384, 412, 428, 433, 433, 488, 491, 500, 508, 513, 513, 515, 528, 530, 530, 551, 552, 552, 555, 582, 852, 857, 857, 860, 869, 897, 904, 904, 906, 906, 911, 912, 939, 951, 951, 969], "highest_longitudinal_frequency_at_gamma_cm-1": 985, "frequencies_at_zone_boundary_cm-1": {"q = (1/2, 1/2, 0)": [-60, -32, 20, 38, 68, 76, 79, 85, 93, 110, 115, 116, 129, 130, 130, 144, 144, 146, 148, 155, 156, 158, 159, 175, 180, 182, 184, 187, 199, 201, 204, 205, 209, 221, 225, 227, 229, 231, 232, 234, 238, 242, 245, 246, 253, 259, 260, 267, 281, 286, 289, 291, 298, 300, 307, 311, 311, 317, 330, 335, 356, 356, 368, 371, 379, 389, 398, 404, 417, 430, 460, 470, 490, 492, 506, 522, 523, 524, 527, 530, 536, 542, 548, 563, 564, 586, 856, 856, 857, 859, 873, 889, 905, 909, 910, 912, 913, 923, 949, 961, 964, 979], "q = (1/2, 0, 1/2)": [-53, -32, 32, 35, 67, 76, 88, 92, 95, 98, 106, 116, 123, 125, 126, 136, 146, 153, 156, 157, 159, 161, 167, 167, 169, 176, 183, 183, 191, 191, 201, 204, 212, 218, 220, 229, 230, 232, 238, 244, 247, 251, 261, 261, 265, 266, 268, 269, 275, 276, 286, 287, 301, 301, 304, 309, 312, 315, 316, 335, 338, 343, 352, 369, 376, 379, 394, 405, 418, 444, 451, 470, 501, 502, 511, 516, 521, 524, 526, 530, 543, 543, 551, 560, 584, 584, 852, 853, 858, 859, 876, 895, 896, 900, 906, 914, 918, 928, 940, 956, 971, 986], "q = (0, 0, 1)": [-41, 14, 14, 39, 39, 56, 89, 89, 89, 90, 127, 127, 128, 128, 138, 142, 142, 146, 152, 153, 159, 159, 161, 161, 168, 176, 176, 183, 192, 192, 196, 196, 197, 213, 213, 230, 234, 234, 239, 240, 247, 250, 250, 254, 257, 276, 280, 280, 284, 284, 284, 295, 296, 304, 304, 310, 315, 315, 323, 333, 337, 360, 360, 362, 383, 383, 384, 413, 416, 449, 453, 453, 493, 493, 506, 516, 519, 526, 526, 526, 539, 544, 557, 557, 579, 598, 849, 856, 856, 866, 880, 889, 889, 896, 904, 904, 913, 934, 934, 934, 996, 1002]}, "dispersion_cm-1": {"(ζ, 0, 0)": {"ζ = 0": [-62, -62, 0, 0, 0, 48, 49, 61, 81, 88, 88, 115, 116, 127, 137, 143, 149, 157, 167, 167, "…", 939, 950, 951, 969, 979], "ζ = 1/2*": [-53, -41, 40, 47, 53, 71, 75, 79, 81, 109, 110, 114, 118, 132, 134, "…", 926, 939, 945, 978, 993], "ζ = 1": [-41, 14, 14, 39, 39, 56, 89, 89, 89, 90, 127, 127, 128, 128, 138, 142, 142, 146, 152, 153, 159, 159, "…", 913, 934, 934, 934, 996, 1002]}, "(ζ, ζ, 0)": {"ζ = 0": [-62, -62, 0, 0, 0, 48, 49, 61, 81, 88, 88, 115, 116, 127, 137, 143, 149, 157, 167, 167, "…", 939, 950, 951, 969, 979], "ζ = 1/4*": [-57, -53, 6, 49, 52, 65, 74, 77, 86, 88, 89, 109, 134, 135, 136, "…", 926, 949, 959, 965, 979], "ζ = 1/2": [-60, -32, 20, 38, 68, 76, 79, 85, 93, 110, 115, 116, 129, 130, 130, "…", 923, 949, 961, 964, 979]}, "(0, 0, ζ)": {"ζ = 0": [-62, -62, 0, 0, 0, 48, 48, 49, 61, 88, 88, 103, 116, 116, 127, 149, 151, 157, 167, 167, 169, 169, 171, "…", 911, 939, 951, 951, 969, 985], "ζ = 1/2*": [-44, -44, 4, 43, 43, 87, 87, 88, 88, 101, 106, 107, 125, 125, 133, 139, 142, 148, 148, 148, 154, "…", 912, 939, 944, 944, 984, 988], "ζ = 1": [-41, 14, 14, 39, 39, 56, 89, 89, 89, 90, 127, 127, 128, 128, 138, 142, 142, 146, 152, 153, 159, 159, "…", 913, 934, 934, 934, 996, 1002]}}, "density_of_states": {"bin_width_cm-1": 100, "percent_of_modes": [7, 20, 23, 13, 6, 12, 0, 0, 7, 9, 0], "percent_imaginary": 2.0}, "mean_frequency_cm-1": null, "zero_point_energy_meV_per_atom": null, "vibrational_entropy_J_per_K_mol_atoms": null, "isochoric_heat_capacity_J_per_K_mol_atoms": null}, "structure": {"cell": {"a": 10.425, "c": 8.829}, "sites": [["Ca", "2a", 0, 0, 0], ["Ca", "4c", 0, 0.5, 0], ["Ca", "16n", 0, 0.2492, 0.3011], ["Si", "8h", 0.2107, 0.2107, 0], ["O", "4d", 0, 0.5, 0.25], ["O", "16l", 0.1813, 0.3642, 0], ["O", "16m", 0.1446, 0.1446, 0.149], ["S", "2b", 0, 0, 0.5]], "relaxed_in": "r²SCAN", "starting_structure": "a measured one from the Crystallography Open Database"}, "ground_state": {"method": "r²SCAN", "program": "our DFT code", "energy_above_hull_meV_per_atom": 21, "magnetic_order": "none"}, "notes_on_the_results": {"notes": ["There are imaginary modes at 4 of the 4 wavevectors that were calculated. The lowest calculated mode is 62i cm⁻¹ at Γ. It has 51% of its kinetic energy on O and 46% on Ca. O moves furthest. So the crystal would distort at 0 K, unless zero-point motion prevents it. Heat can make such a structure stable, which harmonic phonons can't show.", "The sums over the modes don't count as values, since they need every mode to be real. With every imaginary mode, which is 2.0% of all, taken as a real one of the same size, the sums over the zone give a mean frequency of 377 cm⁻¹, a zero-point energy of 70.1 meV per atom, and at 298 K an entropy of 21.0 and a heat capacity of 18.7 J/(K·mol of atoms). The lowest gap in the spectrum runs from 600 to 849 cm⁻¹.", "The remaining notes are on the crystal's structure and ground state.", "The crystal's relaxation began in space group I-4m2 with 34 atoms in the primitive cell, and ended within 0.03 Å of the higher symmetry of space group I4/mmm."]}, "run_times": {"this_property": ["Our DFT code, r²SCAN single point (34 atoms, 32 k-points): 23 s on 4 vCPUs (AMD EPYC).", "Our DFT code, r²SCAN single point, 74 runs: from 13 s (34 atoms, 32 k-points) to 75 s (68 atoms, 16 k-points) on 16 vCPUs, summing to 36 min.", "Our DFT code, r²SCAN DFPT permittivity and Born charges with their ground state (34 atoms, 3×3×3 k-mesh, further k-points of its own for the field's response): 17 s on 16 vCPUs (AMD EPYC).", "phonopy, phonon spectrum and thermal properties from given force constants (34 atoms): 6 s on 4 vCPUs (AMD EPYC).", "phonopy, phonon density of states from given force constants (34 atoms): 2 s on 4 vCPUs (AMD EPYC).", "phonopy, phonon dispersion from given force constants (34 atoms): 2 s on 4 vCPUs (AMD EPYC).", "Together these used 9.7 vCPU-hours."]}}